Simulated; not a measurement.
{"formula": "Ca2MgPd2", "space_group": "Immm", "property": "pair of antisites", "of": {"defect": "Ca and Mg on each other's sites", "charge": 0}, "method": {"name": "r²SCAN supercell, relaxed in a fixed cell", "program": "dft", "known_error": "It wasn't checked against measurement; in our tests larger cells changed it by up to 0.52 eV, and may change it by more where the two atoms aren't neighbours or leave their sites."}, "notes": ["Two nearby atoms of unlike elements, from among Ca, Mg and Pd, were exchanged in a supercell of 60 atoms that repeats every 10.7 Å, and all atoms were relaxed in the fixed cell."], "structure": {"cell": {"a": 4.31, "b": 5.911, "c": 8.889}, "sites": [["Ca", "4i", 0, 0, 0.3003], ["Mg", "2b", 0, 0.5, 0.5], ["Pd", "4g", 0, 0.2654, 0]], "relaxed_in": "r²SCAN", "starting_structure": "a calculated one from the Materials Project"}, "values": {"energy_to_exchange_two_nearby_atoms_eV": 0.94}, "ground_state": {"method": "r²SCAN", "program": "dft", "energy_above_hull_meV_per_atom": 0, "magnetic_order": "none"}, "notes_on_the_results": {"notes": ["The cheapest pair that stays exchanged is Ca–Mg (3.43 Å), whose exchange takes 0.94 eV.", "The mean distance to the atoms that were nearest to each site goes from 3.24 to 3.18 Å with Mg on Ca's site (3 Mg, 1 Ca and 6 Pd, which end at 2.94 to 3.40 Å) and from 2.67 to 2.79 Å with Ca on Mg's site (4 Pd).", "A learned potential (PET-OMat) gave DFT its first guesses, and found no other low minimum by pushing the atoms around this pair, leaving aside any in which it goes back. Also relaxed: Ca–Mg (3.45 Å), 0.04 eV higher; Mg–Pd (2.67 Å), 0.30 eV higher. Part of that comparison is only on the relaxation's coarser k-points. Ca–Pd (3.12 Å) doesn't count, since on relaxing one of the two atoms goes back to its own site. A further pair was relaxed only with that potential, which puts Ca–Pd (3.10 Å) higher, though it can misrank them."]}, "run_times": {"this_property": ["The learned potential PET-OMat, relaxations of a supercell with an antisite pair (60 atoms, 5 defect positions): 46 s on 16 vCPUs (AMD EPYC).", "r²SCAN relaxation in a fixed cell, 5 runs (60 atoms, 16 k-points): from 49 s (4 steps) to 3.5 min (14 steps) on 16 vCPUs (AMD EPYC), summing to 7.5 min.", "r²SCAN single point, 10 runs (60 atoms): from 1.7 min to 3.9 min (both of those: 16 k-points, spin-polarised) on 16 vCPUs (AMD EPYC), summing to 25 min.", "r²SCAN single point, 2 runs (5 atoms): 8 s (192 k-points) and 26 s (1,536 k-points) on 4 vCPUs (AMD EPYC).", "Together these used 9.0 vCPU-hours.", "Its runs, timed or not, include those on the perfect crystal."]}}